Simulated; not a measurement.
{"formula": "BaLaSi2", "space_group": "Amm2", "property": "relaxed structure and formation energy", "method": {"name": "r²SCAN", "program": "dft", "known_error": "On alloys and other crystals with few anions or none in our tests, it missed measured formation enthalpies by 0.05 eV per atom and volumes by 1.5% on average. Its competing phases and elements may have used any of our builds. Put on one zero, their energies agreed within 0.13 meV per atom in nine of ten, but about one magnetic run in fifty ended in another state."}, "notes": ["A learned potential took the relaxation's first steps, and DFT finished it. No distortion of lower symmetry was looked for, except any that an order of spins or orbitals brings, so the crystal may be unstable against one.", "The hull is built from a list of measured and predicted phases of these elements, in the same method. Most of those were relaxed by a learned potential and then loosely by DFT, which in a few left the potential's cell as it was.", "The states at the Fermi level are averaged over about 0.1 eV.", "A label such as Si1 counts that element's sites, in the structure's order.", "The formation energy is relative to bcc Ba, double hcp La and diamond Si."], "caution": "Some of these results are doubtful; see the notes after them.", "values": {"formation_energy_eV_per_atom": -0.592, "energy_above_hull_meV_per_atom": 97, "cohesive_energy_eV_per_atom": 4.42, "band_gap_eV": 0.0, "states_at_fermi_level_per_eV_per_atom": 0.49, "unenhanced_sommerfeld_coefficient_mJ_per_K2_per_mol_of_atoms": 1.15, "density_g_per_cm3": 4.8, "volume_Å3_per_atom": 28.74, "magnetic_order": "antiferromagnetic", "kind_of_order_is_decided_in_this_method": true, "net_moment_μB_per_formula_unit": 0.0, "dimensions_of_bonding": 3, "is_polar": true, "nearest_neighbours_Å": {"Si–Si": 2.48, "La–Si": 3.2, "Ba–Si": 3.32}, "neighbours": {"Ba": "7 Si (4 at 3.32, 1 at 3.44 and 2 at 3.52 Å), 6 La (2 at 3.95 and 4 at 4.08 Å) and 2 Ba at 4.03 Å", "La": "7 Si (4 at 3.20, 2 at 3.24 and 1 at 3.83 Å), 6 Ba (2 at 3.95 and 4 at 4.08 Å) and 2 La at 4.03 Å", "Si1": "2 Si at 2.48 Å (109° apart), 4 La at 3.20 Å and 3 Ba (1 at 3.44 and 2 at 3.52 Å)", "Si2": "2 Si at 2.48 Å (109° apart), 3 La (2 at 3.24 and 1 at 3.83 Å) and 4 Ba at 3.32 Å"}, "lowest_mixture_of_other_formulas": [{"formula": "BaSi", "space_group": "Cmcm", "share_of_atoms": 0.5, "formation_energy_eV_per_atom": -0.531, "structure_is_from": "the Materials Project"}, {"formula": "LaSi", "space_group": "Cmcm", "share_of_atoms": 0.5, "formation_energy_eV_per_atom": -0.809, "structure_is_from": "the Materials Project"}], "energy_above_that_mixture_meV_per_atom": 78}, "structure": {"cell": {"a": 4.034, "b": 4.709, "c": 12.103}, "sites": [["Ba", "2a", 0, 0, 0], ["La", "2b", 0.5, 0, 0.2809], ["Si", "2a", 0, 0, 0.7157], ["Si", "2b", 0.5, 0, 0.5971]], "relaxed_in": "r²SCAN", "before_relaxation": {"source": "a calculated one from the Alexandria database", "space_group": "Amm2", "cell": {"a": 4.031, "b": 4.662, "c": 12.197}, "sites": [["Ba", "2a", 0, 0, 0], ["La", "2b", 0.5, 0, 0.2799], ["Si", "2a", 0, 0, 0.7159], ["Si", "2b", 0.5, 0, 0.5972]]}}, "notes_on_the_results": {"notes": ["The crystal lies 97 meV per atom above another structure of this formula, one from the Materials Project in space group Cmcm. That structure has a formation energy of −0.689 eV per atom and 29.7 Å³ per atom, and is listed with 8 atoms in its primitive cell. On its own mesh of k-points, that structure's gap is zero in r²SCAN. The Materials Project or the COD lists a sample in that space group.", "Only some starts reach its moments, and DFT often gives such a metal moments that the real one lacks, so this one's may not be real."]}, "run_times": {"relaxation_and_ground_state": ["The learned potential PET-MAD, first guess at the structure, which DFT may not use (4 atoms): 8 s on 4 vCPUs (AMD EPYC).", "r²SCAN single point, 9 runs: from 9 s (4 atoms, 270 k-points, light settings) to 60 s (8 atoms, 144 k-points, spin-polarised, light settings) on 4 vCPUs (Intel Xeon), summing to 4.7 min.", "r²SCAN single point (8 atoms, 960 k-points, spin-polarised): 78 s on 16 vCPUs (Intel Xeon).", "r²SCAN relaxation (4 atoms, 336 k-points, 6 steps): 27 s on 4 vCPUs (Intel Xeon).", "r²SCAN relaxation, 4 runs (5 steps): from 24 s (4 atoms, 336 k-points, spin-polarised) to 91 s (4 atoms, 1,920 k-points, spin-polarised) on 16 vCPUs (Intel Xeon), summing to 3.1 min.", "r²SCAN single point with band energies (8 atoms, 960 k-points, bands at 272 k-points, spin-polarised): 1.9 min on 16 vCPUs (Intel Xeon).", "Together these used 2.0 vCPU-hours."]}}